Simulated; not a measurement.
{"formula": "Nb6FeGa2", "space_group": "P-62m", "property": "Bader charges", "method": {"name": "r²SCAN, with Bader's analysis of the density", "program": "our DFT code", "known_error": "In our tests on over 100 crystals, our DFT code's and VASP's mean charges of an element differed by 0.01 e in the median, and by about 0.3 e at most, in perchlorates, where our DFT code's match a calculation with all the electrons."}, "notes": ["Sites are numbered by element in the order of the structure's list, and are given only where an element's atoms differ by 0.05 e or more.", "A Bader charge is not an oxidation state: in a salt it's usually smaller, and in an alloy it also counts how the atoms share the space.", "Our own script averages the atoms' charges, and gives any maximum of the density on a bond between two like atoms of a non-metal or metalloid to those atoms.", "Electrons between the atoms, as in an electride, count as an atom's unless the density has a maximum there.", "The remaining notes are on the crystal's structure and ground state.", "r²SCAN puts the magnetic metals Cr, Fe and Co too low in energy beside many of their compounds, so one that has been made can seem unstable, most of all where that element is among its competing phases.", "r²SCAN can give a metal moments that are too large, or that the real one lacks, and can choose the wrong order."], "values": {"mean_charges_e": {"Nb": 0.61, "Fe": -1.36, "Ga": -1.14}, "charges_of_unlike_sites_e": {"Nb1": 0.63, "Nb2": 0.58}, "mean_basin_volumes_Å3": {"Nb": 16.4, "Fe": 15.8, "Ga": 17.9}}, "structure": {"cell": {"a": 7.203, "c": 3.341}, "sites": [["Nb", "3f", 0.4128, 0, 0], ["Nb", "3g", 0.7469, 0, 0.5], ["Fe", "1a", 0, 0, 0], ["Ga", "2d", "1/3", "2/3", 0.5]], "relaxed_in": "r²SCAN", "starting_structure": "a calculated one from the Alexandria database"}, "ground_state": {"method": "r²SCAN", "program": "our DFT code", "energy_above_hull_meV_per_atom": 53, "magnetic_order": "ferromagnetic"}, "run_times": {"this_property": ["Our DFT code, r²SCAN single point with Bader charges (9 atoms, 720 k-points, spin-polarised): 3.6 min on 4 vCPUs (AMD EPYC)."]}}